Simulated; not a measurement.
{"formula": "Cu2MgSiSe3S", "space_group": "Cm", "property": "piezoelectric response", "method": {"name": "r²SCAN, from the Berry phases and stresses of strained cells, the Born charges and the vibrations at Γ, at 0 K", "program": "dft", "known_error": "In our tests of r²SCAN on three crystals like wurtzite, d₃₃ was 2 to 20% from the measured one, and a soft crystal's coefficients, or those whose electrons' and atoms' parts largely cancel, can be much further off."}, "notes": ["The coefficients are the independent ones of one domain, in Voigt's notation, with x along a and y in the plane of a and b. e is for a held strain, and d for a free crystal.", "The remaining notes are on the crystal's structure and ground state.", "r²SCAN puts Cu's and Ag's filled d levels too high, so such a compound's gap is typically 0.6 to 1.1 eV too narrow, and can close."], "structure": {"cell": {"a": 7.922, "b": 7.937, "c": 6.629, "beta": 126.18}, "sites": [["Cu", "4b", 0, 0.2359, 0], ["Mg", "2a", 0.4812, 0, 0.4739], ["Si", "2a", 0.9988, 0, 0.4828], ["Se", "2a", 0.6395, 0, 0.2252], ["Se", "4b", 0.1235, 0.2298, 0.7423], ["S", "2a", 0.0955, 0, 0.2384]], "relaxed_in": "r²SCAN", "starting_structure": "a calculated one from the Open Quantum Materials Database"}, "values": {"largest_longitudinal_e_C_per_m2": 0.23, "largest_longitudinal_d_pC_per_N": 2.9, "largest_shear_d_pC_per_N": 5.4, "size_of_hydrostatic_d_pC_per_N": 0.9, "largest_longitudinal_g_mV_m_per_N": 36.0, "largest_thickness_coupling_k2_percent": 0.6, "largest_shear_thickness_coupling_k2_percent": 0.9, "largest_clamped_film_e31f_C_per_m2": 0.23, "largest_harvesting_figure_GPa": 0.7, "e_C_per_m2": {"e11": -0.02, "e12": 0.01, "e13": 0.01, "e15": -0.08, "e24": 0.15, "e26": 0.02, "e31": -0.17, "e32": 0.23, "e33": 0.09, "e35": 0.02}, "d_pC_per_N": {"d11": -0.3, "d12": 0.0, "d13": 0.3, "d15": -2.2, "d24": 4.1, "d26": 1.5, "d31": -3.1, "d32": 2.3, "d33": 1.7, "d35": 0.6}, "elastic_constants_GPa": {"C11": 116, "C12": 41.7, "C13": 58.3, "C22": 116, "C23": 56.0, "C33": 87.2, "C44": 37.1, "C55": 38.4, "C66": 17.5, "C15": -0.4, "C25": -0.6, "C35": -0.9, "C46": -0.5}}, "ground_state": {"method": "r²SCAN", "program": "dft", "energy_above_hull_meV_per_atom": 20, "magnetic_order": "none"}, "notes_on_the_results": {"notes": ["The longitudinal e is largest in size along (x, y, z) = (0.05, 0.77, 0.63), at +0.23 C/m². Of that, −0.54 comes from the electrons with the atoms held, and +0.77 from the atoms' shifts.", "A plate's most nearly longitudinal thickness vibration has a coupling k² of up to 0.6%, with the plate's normal along (x, y, z) = (0.06, 0.74, 0.67). Along it, the static permittivity with the cell held is 9.1, and the stiffness against stretching is 117 GPa. A shear thickness vibration's k² is up to 0.9%, with the normal along (x, y, z) = (−0.48, −0.48, 0.73). Its motion is along (x, y, z) = (−0.69, 0.73, 0.01), with an e of 0.16 C/m² in size and a stiffness at zero field of 37.5 GPa. The static permittivity along that normal is 9.0.", "In a film that its substrate holds in the plane, the transverse coefficient e₃₁,f, which is the charge on its faces for a stretch in the plane, is up to 0.23 C/m² in size, with the film's normal along (x, y, z) = (0.08, 0.00, 1.00). With that normal, e₃₁,f is −0.23 C/m² for a stretch along (x, y, z) = (1.00, 0.00, −0.08), against +0.17 for one across that. Of the −0.23, +0.47 comes from the electrons with the atoms held, and −0.70 from the atoms' shifts. The harvesting figure e₃₁,f²/ε is up to 0.7 GPa, with the normal along (x, y, z) = (0.07, 0.00, 1.00), where the film's relative permittivity is 9.1.", "In size, the largest longitudinal d is 2.9 pC/N, along (x, y, z) = (0.08, 0.74, 0.67). The largest voltage coefficient g of a plate with electrodes on its faces, which is d over the free crystal's permittivity, both along its normal, is 36.0 mV m/N, along (x, y, z) = (0.08, 0.74, 0.66). The largest shear coefficient of any cut is 5.4 pC/N in size, with the field along (x, y, z) = (0.05, 0.00, 1.00), and the shear in the plane normal to the field. The hydrostatic coefficient, which is the polarisation that an equal pressure on all sides gives, is 0.9 pC/N in size."]}, "run_times": {"this_property": ["r²SCAN DFPT Γ-point phonons, permittivity and Born charges with their ground state (8 atoms, 128 k-points, further k-points of its own for the field's response): 67 s on 16 vCPUs (AMD EPYC).", "r²SCAN single point with Berry-phase polarisation, 9 runs (8 atoms, 180 k-points): 47 to 76 s each on 4 vCPUs (AMD EPYC), summing to 9.1 min.", "Together these used 54 vCPU-minutes."]}}